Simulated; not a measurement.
{"title": "Selective deposition: a molecule's loss from a full layer of Si(nPr)(OMe)₃ [trimethoxy(propyl)silane] on bare W(110), by H₂ [hydrogen]", "notation": "A star marks what is bound to the surface. Where an atom or a bond is called the face's, it may be the layer's.", "scope": "Only a few sorts of loss were searched, and “the by-product” is whatever leaves the layer. The co-reactant has to react within the layer. Any that splits elsewhere on the metal and diffuses in is left out. No other isomer of what leaves was searched.", "series": [{"series": "Selective deposition: a molecule's loss from a layer of Si(nPr)(OMe)₃ [trimethoxy(propyl)silane] on each surface, by H₂ [hydrogen]", "what_changes": "the surface"}, {"series": "Selective deposition: a molecule's loss from a layer of each inhibitor on bare W(110), by H₂ [hydrogen]", "what_changes": "the inhibitor"}, {"series": "Selective deposition: a molecule's loss from a layer of Si(nPr)(OMe)₃ [trimethoxy(propyl)silane] on bare W(110), by each co-reactant", "what_changes": "the co-reactant"}], "method": {"slab": "The slab was cut from the bulk crystal, with 4 atomic layers. The lowest 2 are held at the bulk's places. Its pattern was then repeated in a wider cell. It carries a layer of SiC₅H₁₃O₂ and CH₂O from Si(nPr)(OMe)₃, held by Si–W and O–W bonds (Si(nPr)(OMe)₃ → SiC₅H₁₃O₂* + CH₂O* + ½ H₂), with 3 in the cell, or 2.0 per nm². Learned potentials proposed that packing, and it's full by our own criterion. For each sort of loss up to three molecules were tried, from the half that the potential finds better held (or the nearest pairs, for a disulfide), and the easiest is given. A weaker one may go sooner, and the last ones later. For this record DFT relaxed all but the 42 held atoms of the slab's 159 (W₈₄Si₃C₁₈H₄₅O₉), in a periodic cell of 12.94 by 12.94 Å at 118° (1.48 nm²) that is 30 Å high.", "dft": "Plane-wave PAW DFT, with a cutoff of 540 eV (around which the plane waves fade out), a 2×2 mesh of k-points shifted from Γ by 0.5 and 0.5 of a step, Gaussian smearing of 0.2 eV and a dipole correction. Each gas is one molecule in a box, at the same cutoff. Structures were converged on r²SCAN+rVV10's own forces, to 0.03 eV/Å unless a doubt says otherwise, by our optimiser, in which a learned potential only chooses the next point. Each energy is then a single point with a search for lower electronic states, magnetic ones included. The values in optB88-vdW, rev-vdW-DF2 and RPBE are such single points on r²SCAN+rVV10's structures, and not those methods' own minima or saddles. RPBE has no dispersion term, so can put a state that dispersion binds, as it does a large adsorbed molecule, far too high.", "search_for_poses": "The bound state is the lowest unreacted one that the searches for reactions met, so only places near the reacting sites were tried.", "search_for_reactions": "The sorts of reaction were chosen by rule, from the molecule's groups and the face's sites. Each was searched with the potential PET-MAD (PET-MAD-S 1.6, learned from r²SCAN without spin), with D3(BJ) added, from many docked starts at a few sites of each kind, by climbing from half-made bonds and by driving them. DFT followed the likeliest paths of the likeliest sorts, going by their tops and by how firmly their products are held. A product is its own path's, and a lower one may lie at another site. A saddle has a negative curvature in DFT, and was followed down on both sides. No barrier was searched for between the gas, the bound state and a path's own start. A lower path, or another reaction altogether, may exist.", "warnings": "The optimiser's points go through the program's interface for dynamics, which can warn of a trajectory's energy whenever the search jumps to an unrelated structure. A real change of electronic state at a given structure shows against its single point, and is then listed as a doubt.", "states": "All of these are r²SCAN+rVV10's, unless a key names another method. An atom's number is its place in the cell, and a bonded neighbour is any atom within about 1.3 times the sum of the covalent radii, which at a saddle can be a mere contact. Energies count from the surface before the step, with any arriving gas far away. An imaginary wavenumber is from DFT's curvature along a direction that the optimiser's model gave, so its size is a lower limit. Where a molecule has no bound empty level, its LUMO is a state of its box. The dipole is the whole cell's, and is positive where its positive end is on top. Lists of vibrations hold the other atoms still, and so can give a smaller imaginary one. Positions are those of the molecule and the atoms that hold it, with the vacuum along +z."}, "known_errors": ["This method's transition states missed our check against measurements: r²SCAN+rVV10 put 18 of 19, mostly of small molecules on silicon and metals, lower against the gas than experiments do, and was off by 0.38 eV on average (76% of their mean size, or 3.7 decades in a rate at 250 °C), and rev-vdW-DF2 by 0.30 eV (59%). A second check judged r²SCAN+rVV10's mean errors by pass marks that we fixed beforehand. Its measurements are mostly of small molecules, and its desorptions mostly of weakly bound ones, near 200 K. The 55 free-energy barriers to desorption from metals were 22% off, mostly too high, which passes, but is no better than guessing one value for all (rev-vdW-DF2 was 30% off, mostly too low, and misses). Without Au and Ag r²SCAN+rVV10's error is 32%, which would miss. The 31 on bare oxides and graphite were 18% off, which passes (rev-vdW-DF2 was 29% off, and misses). The 20 prefactors of desorption were 1.5 decades off, mostly too high, which only just passes, but is no better than guessing one value for all. The 16 free-energy barriers to a first reaction on metals were 26% off, mostly too low, which misses (rev-vdW-DF2 was 26% off, mostly too low, and misses). The 14 free-energy barriers to a layer's decomposition on metals were 51% off, mostly too high, which misses, and is no better than guessing one value for all (rev-vdW-DF2 was 50% off, and misses). The worst was four times too high, in a perfect layer that left its fragments no free site, and 3 more layers gave no value. The 10 chances that a precursor reacts at a collision were 4.2 decades off, too high in 8, which misses, and is no better than guessing one value for all (rev-vdW-DF2 was 4.0 decades off, too high in 8, and misses). About half of those references are our estimates from the dose that saturates a face, whereas the calculation is for its best site. The 12 chances that H₂ or CH₄ reacts at a collision with a metal were 1.6 decades off, too high in 12, which passes (rev-vdW-DF2 was 1.0 decades off, too high in 10, and passes). The 43 full layers' densities were 27% off, which misses. On metals the outcome was right for 42 of 43 molecules that react on heating, and 18 of 27 that leave whole, which misses. Another 5 of its slowest cases hadn't ended. No rate was checked for a precursor of Mo, Ru or Hf, on a native oxide, or for any precursor on a layer.", "Outside the rates, energies are electronic ones, extrapolated to no smearing, with no zero-point, thermal or entropy terms and no spin–orbit coupling. They hold for this slab and coverage, and the slab's size wasn't varied for this case.", "The layer is one small, perfect patch, and its neighbours' rearranging adds noise to every energy. A molecule beside a gap, a step or an earlier loss may go much sooner. One that has made further bonds to the face or to its neighbours, which this layer leaves out, may go much later.", "These are calculated steps on ideal slabs, and no forecast of whether or where a film grows, even where the methods agree. A rule that we built on such steps called 22 of 50 published cases of selective deposition rightly (44%), where always saying “no selectivity” gets 25."], "doubts": ["Some of these results are doubtful; see the notes after them."], "binding": {"reference": "The binding counts from another form of the surface, 0.08 eV below the prepared one in r²SCAN+rVV10, which was met in this search, so that the surface's own rearrangement isn't taken for binding. “The surface alone” below is that form, whose levels and dipole can differ from the prepared one's.", "value": {"quantity": "adsorption energy, which is negative where it binds. With its sign turned it's the barrier to desorption, if none lies in the way of adsorption"}, "held_by": "no bond or hydrogen bond, going by distances", "shortest_distances_Å": {"its H to the face's H": 2.58}, "states": {"the surface alone": {"bonded_neighbours_Å": {"H141": "C136 1.09", "H144": "C138 1.10"}, "bader_charges_e": {"H141": -0.02, "H144": -0.02}, "work_function_eV": 2.86, "dipole_e_Å": 1.79}, "the free molecule": {"bonded_neighbours_Å": {"H160": "H161 0.74", "H161": "H160 0.74"}, "bader_charges_e": {"H160": 0.0, "H161": 0.0}, "homo_lumo_gap_eV": {"r²SCAN+rVV10": 10.91}}, "the bound molecule": {"bonded_neighbours_Å": {"H141": "C136 1.09", "H144": "C138 1.10", "H160": "H161 0.74", "H161": "H160 0.74"}, "bader_charges_e": {"H141": -0.02, "H144": -0.02, "H160": -0.01, "H161": 0.01, "sum over the atoms from the gas": 0.0}, "work_function_eV": 2.86, "dipole_e_Å": 1.79}}, "vibrations": {"method": "r²SCAN+rVV10, harmonic, with imaginary wavenumbers written as negative", "moving_atoms": "H2", "zero_point_energy_less_the_reactants_eV": 0.03, "wavenumbers_per_cm": [4401, 159, 115, 102, 80, -58]}, "positions_Å": "C136 6.08 8.87 18.00; C138 4.24 7.81 16.56; H141 6.74 8.01 17.89; H144 4.82 6.87 16.60; H160 6.45 5.14 19.00; H161 6.04 5.64 18.64"}, "reactions": [{"sort": "the group's replacement by the co-reactant", "equation": "C₅H₁₃O₂Si* + H₂ → C₅H₁₄O₂Si + H*", "reacting_bonds": {"where_the_path's_search_began": "at a W atom bonded to one Si and ten W, for the first molecule that was tried", "bonds_to_form": ["H161–Si135"], "bonds_to_break": ["H160–H161"], "pairs_that_the_search_drew_together": ["H160–W70"], "bonds_free_to_break_or_stay": ["Si135–W65", "Si135–W70", "Si135–W71", "O147–W71", "O152–W65"]}, "outcome": "One saddle was found on the path.", "doubts": ["Some of these results are doubtful; see the notes after them."], "reference": "Its energies count from another form of the surface, 0.08 eV below the prepared one in r²SCAN+rVV10.", "values": [{"quantity": "energy of the highest saddle, from the reactants apart", "eV": {"optB88-vdW": 0.05, "rev-vdW-DF2": -0.06, "RPBE": 0.4}}, {"quantity": "largest rise to a saddle on the path itself", "definition": "The energy of the saddle less that of the path's start.", "eV": {"r²SCAN+rVV10": 0.91, "optB88-vdW": 0.95, "rev-vdW-DF2": 0.93, "RPBE": 0.98}, "agreement": "The slab's 3 methods with dispersion span 0.04 eV, or 4% of r²SCAN+rVV10's value."}, {"quantity": "reaction energy with all the products on the surface, from the reactants apart"}, {"quantity": "reaction energy with the by-product in the gas, from the reactants apart", "eV": {"r²SCAN+rVV10": 1.38, "optB88-vdW": 1.37, "rev-vdW-DF2": 1.2, "RPBE": -0.95}, "agreement": "The slab's 3 methods with dispersion agree on the sign, and span 0.18 eV, or 13% of r²SCAN+rVV10's value. RPBE, without dispersion, has the opposite sign to r²SCAN+rVV10."}, {"quantity": "desorption energy of the by-product, which includes the surface's relaxation afterwards, with no barrier searched for"}], "notes": ["The search met a form of the surface 0.08 eV below the one that it began from, and energies count from the lower. A state that doesn't share that form may be too high by about as much."], "states": [{"state": "the path's start", "is": "a minimum", "energy_eV": -1.21, "lengths_Å": {"H161–Si135": 2.76, "H160–H161": 2.38, "H160–W70": 3.22, "Si135–W65": 2.97, "Si135–W70": 2.52, "Si135–W71": 2.97, "O147–W71": 2.19, "O152–W65": 2.27}, "bonded_neighbours_Å": {"W65": "O152 2.27, 10 W at 2.71 to 3.18", "W70": "H161 1.94, Si135 2.52, 10 W at 2.71 to 3.26", "W71": "O147 2.19, 10 W at 2.68 to 3.18", "Si135": "O152 1.74, O147 1.74, C138 1.91, W70 2.52", "O147": "C146 1.42, Si135 1.74, W71 2.19", "O152": "C151 1.42, Si135 1.74, W65 2.27", "H160": "W64 1.82, W69 1.98", "H161": "W69 1.86, W70 1.94"}, "bader_charges_e": {"W65": 0.35, "W70": 0.17, "W71": 0.29, "Si135": 1.9, "O147": -1.41, "O152": -1.39, "H160": -0.44, "H161": -0.45, "sum over the atoms from the gas": -0.9}, "work_function_eV": 2.81, "dipole_e_Å": 1.83, "other_bonds_since_the_reactants": "W64–H160, W69–H160, W69–H161 and W70–H161 formed"}, {"state": "the saddle", "is": "a saddle", "lengths_Å": {"H161–Si135": 1.75, "H160–H161": 2.07, "H160–W70": 2.22, "Si135–W65": 2.99, "Si135–W70": 2.54, "Si135–W71": 2.84, "O147–W71": 2.15, "O152–W65": 2.33}, "angles_deg": {"H160–H161–Si135": 90, "W65–Si135–H161": 84, "W70–Si135–H161": 45, "W71–Si135–H161": 117}, "imaginary_wavenumber_per_cm": 744, "bonded_neighbours_Å": {"W65": "H160 1.89, O152 2.33, 10 W at 2.69 to 3.25", "W70": "H161 1.80, Si135 2.54, 10 W at 2.73 to 3.20", "W71": "O147 2.15, 10 W at 2.66 to 3.20", "Si135": "O152 1.73, O147 1.74, H161 1.75, C138 1.90, W70 2.54", "O147": "C146 1.42, Si135 1.74, W71 2.15", "O152": "C151 1.42, Si135 1.73, W65 2.33", "H160": "W69 1.83, W65 1.89", "H161": "Si135 1.75, W70 1.80"}, "bader_charges_e": {"W65": 0.32, "W70": 0.26, "W71": 0.31, "Si135": 2.21, "O147": -1.42, "O152": -1.39, "H160": -0.42, "H161": -0.53}, "work_function_eV": 2.81, "dipole_e_Å": 1.83, "other_bonds_since_the_reactants": "W69–H160 formed"}, {"state": "the path's end", "is": "a minimum", "energy_eV": -0.39, "lengths_Å": {"H161–Si135": 1.76, "H160–H161": 1.97, "H160–W70": 1.87, "Si135–W65": 2.99, "Si135–W70": 2.56, "Si135–W71": 2.83, "O147–W71": 2.15, "O152–W65": 2.33}, "bonded_neighbours_Å": {"W65": "H160 2.03, O152 2.33, 10 W at 2.69 to 3.21", "W70": "H161 1.79, H160 1.87, Si135 2.56, 10 W at 2.75 to 3.20", "W71": "O147 2.15, 10 W at 2.66 to 3.19", "Si135": "O147 1.73, O152 1.74, H161 1.76, C138 1.90, W70 2.56", "O147": "C146 1.42, Si135 1.73, W71 2.15", "O152": "C151 1.42, Si135 1.74, W65 2.33", "H160": "W69 1.86, W70 1.87, W65 2.03", "H161": "Si135 1.76, W70 1.79"}, "bader_charges_e": {"W65": 0.33, "W70": 0.32, "Si135": 2.23, "O147": -1.42, "O152": -1.39, "H160": -0.44, "H161": -0.52}, "work_function_eV": 2.8, "dipole_e_Å": 1.84, "other_bonds_since_the_reactants": "W65–H160, W69–H160 and W70–H161 formed"}, {"state": "the surface after the step", "is": "a minimum", "lengths_Å": {"H160–W70": 1.9}, "bonded_neighbours_Å": {"W65": "H160 2.10, 10 W at 2.68 to 3.13", "W70": "H160 1.90, 10 W at 2.63 to 3.21", "W71": "10 W at 2.67 to 3.17", "H160": "W70 1.90, W69 2.00, W65 2.10"}, "bader_charges_e": {"W65": 0.08, "W70": 0.14, "W71": -0.04, "H160": -0.51}, "work_function_eV": 3.13, "dipole_e_Å": 1.56, "other_bonds_since_the_reactants": "W65–H160 and W69–H160 formed"}, {"state": "the leaving gas", "is": "a molecule of SiC₅H₁₄O₂", "lengths_Å": {"H161–Si135": 1.48}, "bonded_neighbours_Å": {"Si135": "H161 1.48, O147 1.64, O152 1.64, C138 1.86", "O147": "C146 1.42, Si135 1.64", "O152": "C151 1.42, Si135 1.64", "H161": "Si135 1.48"}, "bader_charges_e": {"Si135": 3.1, "O147": -1.41, "O152": -1.41, "H161": -0.71}, "homo_lumo_gap_eV": {"r²SCAN+rVV10": 6.57}}], "vibrations_at_its_top": {"method": "r²SCAN+rVV10, harmonic, with imaginary wavenumbers written as negative", "moving_atoms": "C5H15O2Si", "zero_point_energy_less_the_reactants_eV": 0.13, "wavenumbers_per_cm": [3139, 3102, 3101, 3082, 3075, 3070, 3052, 3024, 3015, 2998, 2994, 2987, 2981, 1690, 1672, 1501, 1493, 1486, 1482, 1479, 1467, 1461, 1454, 1447, 1431, 1387, 1349, 1304, 1230, 1222, 1188, 1186, 1160, 1156, 1113, 1085, 1058, 1053, 1045, 1034, 1022, 912, 794, 708, 655, 600, 586, 570, 474, 410, 366, 358, 328, 289, 271, 255, 233, 220, 198, 194, 188, 174, 150, 140, 131, 96, 87, 52, -748]}, "positions_Å": {"the saddle": "W65 2.07 6.54 12.71; W69 4.87 4.89 12.60; W70 4.60 7.68 12.78; W71 1.90 9.35 12.71; Si135 3.28 8.18 14.90; C136 6.26 9.11 16.93; C137 5.19 8.06 17.19; C138 3.82 8.53 16.69; H139 7.26 8.75 17.19; H140 6.27 9.38 15.87; H141 6.05 10.01 17.50; H142 5.46 7.10 16.73; H143 5.14 7.86 18.27; H144 3.03 8.09 17.31; H145 3.74 9.61 16.86; C146 1.13 9.92 15.83; O147 1.96 9.30 14.86; H148 1.48 9.67 16.83; H149 0.10 9.60 15.70; H150 1.18 11.00 15.67; C151 1.19 6.60 15.90; O152 2.30 6.76 15.03; H153 0.44 7.38 15.74; H154 0.74 5.63 15.69; H155 1.53 6.62 16.95; H160 3.62 5.84 13.55; H161 4.74 7.28 14.53", "the surface after the step": "W65 2.13 6.54 12.64; W69 4.79 4.94 12.65; W70 4.60 7.69 12.62; W71 1.96 9.31 12.64; H160 3.89 6.34 13.76"}, "notes_on_the_results": {"doubts": ["At the path's start H160–H161 parted already. No saddle was located for that, and one may lie higher."]}}], "notes_on_the_results": {"doubts": ["The layer is crowded, in that its weakest molecule gains 0.9 eV less than a lone one in r²SCAN+rVV10. Any one molecule's loss can relieve that, so a fast loss may only thin the layer."]}, "run_times": ["r²SCAN+rVV10 relaxation, with the learned potential PET-MAD choosing the steps, 8 runs (139 to 161 atoms): 206 to 743 s each on 16 vCPUs (AMD EPYC).", "r²SCAN+rVV10 single point, with a search for lower electronic states, 14 runs (139 to 161 atoms): 1,033 to 3,998 s each on 16 vCPUs (AMD EPYC, Intel Xeon).", "r²SCAN+rVV10 relaxation of a molecule in the DFT code, with the learned potential PET-MAD choosing the steps, 3 runs (2 to 22 atoms): 13 to 163 s each on 8 vCPUs (AMD EPYC, Intel Xeon).", "r²SCAN+rVV10 single point of a molecule in the DFT code, with a search for lower electronic states, 3 runs (2 to 22 atoms): 18 to 160 s each on 8 vCPUs (AMD EPYC, Intel Xeon).", "search for the step's paths with the learned potential PET-MAD and D3(BJ) (161 atoms): 9,850 s on 32 vCPUs (AMD EPYC).", "r²SCAN+rVV10 search for saddles and their ends in the DFT code, with the learned potential PET-MAD choosing the steps (161 atoms): 6,231 s on 16 vCPUs (AMD EPYC).", "r²SCAN+rVV10 search for saddles and their ends in the DFT code, with the learned potential PET-MAD choosing the steps, 2 runs (161 atoms): 217 to 618 s each on one H200.", "anneals by molecular dynamics, and relaxations with a learned potential, and not DFT, 2 runs (139 atoms): 37 to 78 s each on one shared H100.", "rev-vdW-DF2 single point of a molecule in the DFT code, with a search for lower electronic states, 3 runs (2 to 22 atoms): 10 to 76 s each on 8 vCPUs (AMD EPYC, Intel Xeon).", "optB88-vdW single point of a molecule in the DFT code, with a search for lower electronic states, 3 runs (2 to 22 atoms): 10 to 94 s each on 8 vCPUs (AMD EPYC, Intel Xeon).", "RPBE single point of a molecule in the DFT code, with a search for lower electronic states, 3 runs (2 to 22 atoms): 6 to 49 s each on 8 vCPUs (AMD EPYC, Intel Xeon).", "rev-vdW-DF2 single point, with a search for lower electronic states, 3 runs (159 to 161 atoms): 544 to 2,235 s each on 16 vCPUs (AMD EPYC, Intel Xeon).", "optB88-vdW single point, with a search for lower electronic states, 3 runs (159 to 161 atoms): 748 to 2,026 s each on 16 vCPUs (AMD EPYC, Intel Xeon).", "RPBE single point, with a search for lower electronic states, 3 runs (159 to 161 atoms): 597 to 856 s each on 16 vCPUs (AMD EPYC).", "rev-vdW-DF2 single points on 4 structures in the DFT code, with a search for lower electronic states, 2 runs (161 atoms): 2,997 to 3,064 s each on 16 vCPUs (AMD EPYC).", "optB88-vdW single points on 4 structures in the DFT code, with a search for lower electronic states, 2 runs (161 atoms): 2,834 to 3,201 s each on 16 vCPUs (AMD EPYC).", "RPBE single points on 4 structures in the DFT code, with a search for lower electronic states, 2 runs (161 atoms): 2,338 to 3,017 s each on 16 vCPUs (AMD EPYC).", "r²SCAN+rVV10 search for saddles and their ends in the DFT code, with the learned potential PET-MAD choosing the steps, 3 runs (161 atoms): 255 to 854 s each on one H100.", "r²SCAN+rVV10 force constants by finite differences in the DFT code, 8 runs (139 to 161 atoms): 286 to 10,288 s each on 16 vCPUs (AMD EPYC, Intel Xeon).", "r²SCAN+rVV10 force constants by finite differences in the DFT code, 2 runs (2 to 22 atoms): 25 to 1,752 s each on 8 vCPUs (AMD EPYC, Intel Xeon)."]}